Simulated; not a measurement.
{"formula": "MgF2", "space_group": "P4_2/mnm", "property": "spin–orbit splittings at the band edges", "method": {"name": "r²SCAN with spin–orbit coupling", "program": "dft", "known_error": "In our tests on 11 semiconductors with no atom heavier than tellurium, r²SCAN's split-off energies were typically 5% under the measured ones (in Carrier and Wei, arXiv:cond-mat/0403409), while its gaps are usually too narrow, and its spin splittings have had only one test against measurement (Sakano et al., arXiv:1205.3005)."}, "notes": ["The bands, and so the gap, were made self-consistent with spin–orbit coupling, with no atom moved.", "The crystal has an inversion, which with time reversal keeps every level twofold, so no band's spins are split.", "The remaining notes are on the crystal's structure and ground state.", "The gap of a halide in r²SCAN is typically 25 to 35% too narrow, by our tests."], "values": {"r²SCAN_gap_without_the_coupling_eV": 8.07, "r²SCAN_gap_with_the_coupling_eV": 8.07, "valence_top_at": "Γ", "conduction_bottom_at": "Γ", "valence_spin_splitting_meV": 0, "valence_spin_splitting_coefficient_α_eV_Å": 0, "conduction_spin_splitting_meV": 0, "conduction_spin_splitting_coefficient_α_eV_Å": 0}, "measured": ["The measured band gap is 12.4 eV, at an unstated temperature, by reflectance, taken here to be of the form with space group P4_2/mnm (quoted by Isidorsson et al., arXiv:cond-mat/0305418, 2003).", "A measured gap includes the effects of vibrations and of spin–orbit coupling, which usually narrow it, and an optical one is lower again by the exciton's binding. Where the gap is indirect, a value that isn't said to be direct or indirect may be the lowest direct gap.", "Measured: band gap 12.4 eV (reflectance).", "Measured: optical gap 11.8 eV (single crystal, approximate one-photon absorption edge)."], "structure": {"cell": {"a": 4.622, "c": 3.047}, "sites": [["Mg", "2a", 0, 0, 0], ["F", "4f", 0.3029, 0.3029, 0]], "relaxed_in": "r²SCAN", "starting_structure": "a measured one from the Crystallography Open Database"}, "ground_state": {"method": "r²SCAN", "program": "dft", "energy_above_hull_meV_per_atom": 0, "magnetic_order": "none"}, "notes_on_the_results": {"notes": ["Without the coupling, neither edge is a threefold level that lies clear of the other bands, so no split-off energy is given."]}, "run_times": {"this_property": ["r²SCAN+SOC single point with band energies (6 atoms, 128 k-points, with a search for the band edges): 8 s on 16 vCPUs (Intel Xeon)."]}}